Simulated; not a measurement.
{"formula": "MgAl2S4", "space_group": "Pnma", "property": "point defect", "of": {"defect": "Fe on Mg's site"}, "method": {"name": "r²SCAN supercell at one k-point, searched from several starting structures in PBEsol, corrected for its size, and set against HSE06's band edges", "program": "VASP 6.6.1, with our DFT code for the band edges and the permittivity, and pydefect 0.10.1 for the correction", "known_error": "Twenty-nine levels of Ti to Cu, nearly all in tetrahedral semiconductors, were 0.2 eV from measured ones on average, but both in gaps of over 3.5 eV were 0.8 too high; formation energies were 0.5 eV off for Schottky and Frenkel pairs, nearly all in halides, and a like calculation of neutral oxygen vacancies was 0.8 eV off."}, "notes": ["Charges from +4 to −2 were calculated, in a supercell of 112 atoms whose images lie 13.9 Å apart. There, at one mean-value k-point, away from Γ, VASP relaxed 37 defect structures with PBEsol, and then, with r²SCAN, the best at each charge that the defect held. A relaxation stops, often at its first step in the second functional, once it is predicted to gain under 4 meV more in the first or 8 meV in the second, and that gain is counted. One that runs out of steps may have up to 50 meV left. The size correction (after Kumagai and Oba) uses a static permittivity of 9.3 to 10.1 by axis.", "The remaining notes are on the crystal's structure and ground state.", "The gap in r²SCAN is typically 20 to 30% too narrow, by our tests."], "caution": "Some of these results are doubtful; see the notes after them.", "structure": {"cell": {"a": 12.549, "b": 7.234, "c": 5.925}, "sites": [["Mg", "4c", 0.2347, 0.25, 0.4979], ["Al", "4a", 0, 0, 0], ["Al", "4c", 0.4149, 0.25, 0.91], ["S", "4c", 0.0739, 0.25, 0.7711], ["S", "4c", 0.4158, 0.25, 0.2868], ["S", "8d", 0.158, 0.5048, 0.2396]], "relaxed_in": "r²SCAN", "starting_structure": "a measured one from the Crystallography Open Database"}, "values": {"host_band_gap_eV": 4.06, "stable_charges": [2, 1, 0, -1], "further_charges_may_be_stable": true, "transition_levels": [{"charges": "+2/+1", "above_valence_band_eV": 0.07, "below_conduction_band_eV": 3.99}, {"charges": "+1/0", "above_valence_band_eV": 1.34, "below_conduction_band_eV": 2.73}, {"charges": "0/-1", "above_valence_band_eV": 3.37, "below_conduction_band_eV": 0.69}], "formation_energy_with_fermi_level_at_valence_band_top_eV": {"+3": -0.9, "+2": -1.15, "+1": -1.08, "0": 0.26, "-1": 3.63, "-2": 8.05}, "formation_energy_with_fermi_level_in_mid_gap_eV": 0.26, "growth_for_these_energies": {"favours_the_defect": "most", "chemical_potentials_from_elements_at_0_K_eV": {"Fe": 0.0, "Mg": -2.49}, "in_equilibrium_with": ["solid Al₂S₃ from the Materials Project", "solid FeS from the Materials Project"]}, "unpaired_electrons": {"+2": 4, "+1": 5, "0": 4, "-1": 3}, "capture_of_a_carrier": {"charge_before": 1, "captures": "electron", "zero_phonon_line_eV": 2.73, "relaxation_energy_eV": 0.36, "mean_phonon_energy_meV": 45, "huang_rhys_factor": 8.0, "classical_barrier_to_nonradiative_capture_eV": 3.94, "emission_peak_if_radiative_eV": 2.37, "emission_width_at_300_K_eV": 0.36}}, "ground_state": {"method": "r²SCAN", "program": "our DFT code", "energy_above_hull_meV_per_atom": 0, "magnetic_order": "none"}, "notes_on_the_results": {"notes": ["Aligned by the mean electrostatic potential, HSE06's valence-band top lies 0.44 eV below r²SCAN's, and its conduction-band bottom 0.08 eV above r²SCAN's, whose gap is 3.53 eV with the supercell's settings. Unless it is said below, a deep level stays put while those edges move, so its depth changes by that edge's shift.", "At a charge of 0, with four unpaired electrons and 94% of the atoms' spin on one Fe, it has 6 S at 2.54 to 2.61 Å, where Mg had 6 S at 2.58 to 2.65 Å. At a charge of −1, with three unpaired electrons and 96% of the atoms' spin on one Fe, it has 6 S at 2.51 to 2.63 Å, where Mg had 6 S at 2.58 to 2.65 Å. At a charge of +1, with five unpaired electrons and 85% of the atoms' spin on one Fe, it has 6 S at 2.45 to 2.61 Å, where Mg had 6 S at 2.58 to 2.65 Å. At a charge of +2, with four unpaired electrons and 88% of the atoms' spin on one Fe, it has 6 S at 2.33 to 2.62 Å, where Mg had 6 S at 2.58 to 2.65 Å.", "At a charge of +1 the defect can capture an electron from the conduction-band bottom, which frees 2.73 eV. The atoms then move, by 1.3 amu^½ Å in mass-weighted distance, and give 0.36 eV to phonons, so the emission peaks at 2.37 eV. Of that relaxation, 0.15 eV is the correction for the cell's size, mostly for the ions' polarisation beyond it. The motion and its forces are only those within the cell. By the forces that set off that motion, the phonons' mean energy is 45 meV, and so the Huang–Rhys factor is 8.0. That makes the band 0.30 eV wide at half its height in the cold, and 0.36 eV at 300 K. The two states' parabolas cross 3.9 eV up, which is the classical barrier to capture without light. Any error in HSE06's gap passes into these energies. Stiff modes rule the phonons' mean energy, so the Huang–Rhys factor is a lower bound. This isn't the light of a transition within Fe's own d or f shells, which wasn't calculated. In our tests in GaN, this method's emission peaks were 0.15 to 0.9 eV too low.", "Where Fe has a partly filled d or f shell, its levels are less sure, since r²SCAN misplaces such a shell. At a charge of +4 a state with two unpaired electrons lay lowest in PBEsol, but had some of its charge in a band. So the one that was kept, with no unpaired electrons, may be an excited state, and that charge more stable than it seems. That near the valence-band top, and at so high a charge, (+2/+1) may not lie in the gap at all, given the error of the correction for the cell's size.", "With the Fermi level at the valence-band top, the formation energy is 0.27 eV at a charge of +4. By these runs that charge is never stable, and in a larger cell the defect may not keep it.", "With the Fermi level less than 1.08 eV above the valence-band top, or less than 0.43 eV below the conduction-band bottom, its energy is below zero, so it would form until it had pushed the Fermi level back.", "At a charge of +3 and −2, where it isn't stable, the last carriers may be the band's own, which only so small a cell holds near the defect. The level (+2/+1) lies inside r²SCAN's own valence band, and would leave the gap if it moved with that edge to HSE06's. By this method, the last hole at a charge of +2 is bound hardly more deeply, if at all, than one that traps itself in the perfect crystal, which gains 0.26 eV with its self-interaction avoided. So it may belong or pass to the host, and that charge may not be stable. An electron that might trap itself beside it wasn't sought. Only the nearest neighbours are listed, so longer bonds may be left out. HSE06 often makes so wide a gap too narrow, by a few tenths of an eV or, in the widest, by over 2 eV, so levels may lie further from one edge or both than is given, and one just inside the true gap may be missed. The edges' error also passes into the formation energies of charged states, and of those with a shallow or localised carrier.", "The remaining notes are on the crystal's structure and ground state.", "Only estimates put some other structures of this formula higher, so one may still be lower. They rest on stored DFT results in ABINIT's r²SCAN, shifted by a fit to the scale of our DFT code's r²SCAN. Only the shift depends on structures that a learned potential relaxed."]}, "run_times": {"this_property": ["Our DFT code, r²SCAN single point (28 atoms, 16 k-points): 13 s on 4 vCPUs (AMD EPYC).", "Our DFT code, HSE06 single point with band energies (28 atoms, 18 k-points, bands at 4 k-points): 3.2 min on 16 vCPUs (AMD EPYC).", "Our DFT code, r²SCAN single point with band energies (28 atoms, 40 k-points, bands at 4 k-points): 18 s on 4 vCPUs (AMD EPYC).", "Our DFT code, r²SCAN DFPT Γ-point phonons, permittivity and Born charges with their ground state (28 atoms, 16 k-points, further k-points of its own for the field's response): 67 s on 16 vCPUs (AMD EPYC).", "pydefect, finite-size charge corrections, 41 runs: 2 to 4 s each on 4 vCPUs, summing to 99 s.", "Its runs, timed or not, include those on the perfect crystal, and any on an element, but not those behind its hull of competing phases."]}}